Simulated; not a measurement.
{"formula": "AcIrSbO", "space_group": "P4/nmm", "property": "orbital make-up of the electronic states", "method": {"name": "r²SCAN, with Löwdin's projections of the states", "program": "our DFT code", "known_error": "In our tests on 61 crystals, our DFT code and VASP agreed within 0.05 eV on a centre and 1 point on a share nine times in ten, but another choice of orbitals often changes a share by 10 to 60% of itself, and typically moves a centre by 0.1 eV, or by 0.3 for an early metal's d and 0.7 for a metal's p."}, "notes": ["Our DFT code projects the states on free atoms' orbitals, made orthogonal by Löwdin's method, and our own script averages over energy, so counts and shares are approximate.", "A shell's centre is the mean energy of the middle 80% of its filled states, over all its element's atoms, and its marks are the means around their 10% and 90% points. Its count includes its share of the bonds, so a formally empty shell has one too.", "What a shell has below the lowest energy that is counted, as in the 2s bands of N, O and F, is left out, so its count can be short.", "Energies are from the Fermi level, and states are counted down to −12 eV, or −17 for Sb 5s. A shell may have gaps between its marks, so its centre is a mean and needn't be a level. Weight in a distant band can pull a mark far out, and the centre too.", "Densities of states are of both spins, and are converged to about 5%, except beside narrow peaks and in dips. Those at the Fermi level are averaged over about 0.1 eV, so beside a steep edge they take in its tail.", "The rest of the states lies in shells that aren't named, such as most elements' outer s, or in no orbital, as between the atoms. Most metals' empty p shells aren't projected on, so their neighbours' counts and shares take in part of that weight.", "The d shell of Ac is wide enough to take in part of the neighbours' states, so its weight in the filled states and at the Fermi level can be too high.", "The f shell of Ac is empty in the free atom, so its count is mixed in from other states, and its weight in the filled states and at the Fermi level depends much on the projection.", "These states are calculated without spin–orbit coupling, which would split Ir 5d and Sb 5p."], "structure": {"origin_choice": 2, "cell": {"a": 4.281, "c": 9.353}, "sites": [["Ac", "2c", 0.25, 0.25, 0.366], ["Ir", "2a", 0.75, 0.25, 0], ["Sb", "2c", 0.25, 0.25, 0.8397], ["O", "2b", 0.75, 0.25, 0.5]], "relaxed_in": "r²SCAN", "starting_structure": "a calculated one from the Alexandria database"}, "values": {"filled_shells": {"Ac 6d": {"electrons_per_atom": 1.4, "centre_eV": -4.48, "lower_mark_eV": -7.6, "upper_mark_eV": -1.7}, "Ac 5f": {"electrons_per_atom": 0.5, "centre_eV": -3.95, "lower_mark_eV": -7.3, "upper_mark_eV": -1.3}, "Ir 5d": {"electrons_per_atom": 8.2, "centre_eV": -3.32, "lower_mark_eV": -5.5, "upper_mark_eV": -1.7}, "Sb 5s": {"electrons_per_atom": 1.5, "centre_eV": -10.64, "lower_mark_eV": -11.7, "upper_mark_eV": -6.0}, "Sb 5p": {"electrons_per_atom": 3.3, "centre_eV": -4.29, "lower_mark_eV": -6.2, "upper_mark_eV": -1.5}, "O 2p": {"electrons_per_atom": 4.6, "centre_eV": -4.32, "lower_mark_eV": -5.1, "upper_mark_eV": -3.5}}, "states_at_the_fermi_level_per_eV_per_atom": 0.32, "mean_states_per_eV_per_atom_in_ranges_from_the_fermi_level": {"−1.5 to 0 eV": 0.19, "−0.3 to 0 eV": 0.26, "0 to 0.3 eV": 0.53, "0 to 1.5 eV": 0.46}, "shares_at_the_fermi_level_percent": {"Ir 5d": 32, "Sb 5p": 29, "Ac 6d": 14, "Ac 5f": 7, "O 2p": 3, "Sb 5s": 1, "the rest": 15}, "states_at_the_fermi_level_per_eV_per_atom_of_its_element": {"Ac 6d": 0.18, "Ac 5f": 0.088, "Ir 5d": 0.42, "Sb 5s": 0.01, "Sb 5p": 0.37, "O 2p": 0.043}}, "ground_state": {"method": "r²SCAN", "program": "our DFT code", "energy_above_hull_meV_per_atom": 12, "magnetic_order": "none"}, "notes_on_the_results": {"notes": ["Within 1.5 eV of the Fermi level the density of states, per eV and atom and averaged over about 0.1 eV, is highest (0.62) at +0.25 eV. It stays above half of that from −0.03 to +1.28 eV. Within 1.5 eV of the Fermi level it is lowest (0.14) at −0.85 eV."]}, "run_times": {"this_property": ["Our DFT code, r²SCAN single point with density of states (8 atoms, 256 k-points, 1,575-point k-mesh for the density of states): 82 s on 4 vCPUs (Intel Xeon)."]}}